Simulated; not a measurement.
{"formula": "NiSn2", "space_group": "Fm-3m", "property": "optical response and colour of a metal", "method": {"name": "r²SCAN", "program": "dft", "known_error": "In our tests on 21 metals, its reflectance near 633 nm missed the measured one by 4 percentage points in the median, but by 19 to 28 in copper, TiN and AuAl₂, and in an earlier test by 38 in VN."}, "notes": ["The spectrum is that of independent particles, without local fields or spin–orbit coupling. The free electrons' damping isn't calculated, but taken as 0.1 eV. The transitions between bands are smeared by 0.1 eV, and their lifetimes, which would smooth peaks and dips, are left out.", "A reflectance is a flat surface's at normal incidence, and the colour is that of its mirror reflection in daylight. They and ε are means over polarisations. The film is free-standing and has that mean ε, and the sunlight is AM1.5G. The sphere is far smaller than the wavelength, and a value for a range is a mean over photon energy. The dip is the lowest clear local minimum from 390 to 750 nm, and its place is only rough.", "The lowest plasmon is taken as the first energy at which ε₁ rises through zero with an ε₂ under 2, or under 5 if that zero is sharp. The strongest peak of energy loss can lie far higher. Over 8 eV ε₁ often grazes zero, so the plasmon can be many eV wide, and another zero could have counted. Its energy hasn't been tested against measurement.", "The remaining notes are on the crystal's structure and ground state.", "r²SCAN puts grey tin, the reference for Sn, about 0.1 eV per atom too far below white tin, the metal (against the real difference in Mehl et al., arXiv:2010.07168). So a metal's formation energy can be about 0.1 eV too high for each Sn atom, as our fit to measured intermetallics also finds, with a wide scatter. That changes its energy above the hull only where elemental Sn is a competing phase."], "caution": "The crystal's structure or ground state is in some doubt; see the notes after the results.", "values": {"unscreened_plasma_energy_of_free_electrons_eV": 6.25, "lowest_plasmon_eV": 14.69, "interband_onset_eV": null, "reflectance_percent": {"450 nm": 55, "550 nm": 68, "633 nm": 70, "650 nm": 68}, "permittivity_at_633_nm": {"ε1": -10, "ε2": 47}, "dip_in_reflectance": {"wavelength_nm": 410, "reflectance_percent": 48}, "interband_ε2": {"0.5 eV": 14, "0.75 eV": 12, "1 eV": 14, "1.25 eV": 17, "1.5 eV": 24, "2 eV": 41, "3 eV": 14, "5 eV": 5.4}, "plasmonic_quality_−ε1/ε2_at_633_nm": 0.22, "colour_CIELAB": {"L*": 86, "a*": -2, "b*": 11, "C*": 11}, "sunlight_absorbed_by_an_opaque_piece_percent": 37, "daylight_through_a_10_nm_film_percent": 15, "absorption_of_a_small_sphere_in_water_um2_per_um3": {"400 to 700 nm": 13, "700 to 1350 nm": 5.0}, "mean_interband_ε2_from_800_to_2500_nm": 16}, "structure": {"cell": {"a": 6.222}, "sites": [["Ni", "4a", 0, 0, 0], ["Sn", "8c", 0.25, 0.25, 0.25]], "relaxed_in": "r²SCAN", "starting_structure": "a calculated one from the Alexandria database"}, "ground_state": {"method": "r²SCAN", "program": "dft", "energy_above_hull_meV_per_atom": 11, "magnetic_order": "none"}, "notes_on_the_results": {"notes": ["The mean ε₁ first rises through zero at 1.17 eV, but with an ε₂ of 19 that is too damped to count as a plasmon. The lowest zero that is sharp, or has little loss, is the plasmon at 14.69 eV.", "Up to 8 eV, the mean ε₂ of the transitions between bands has local peaks of 51 at 1.9 eV, 21 at 3.4 eV and 6.1 at 5.8 eV. It is already over 1 at 0.3 eV, the lowest energy that is looked at, so no onset is given. A clear window, in which it stays under 1 just above the plasmon, is looked for only where the plasmon lies under 5 eV.", "Between 0.5 and 5 eV, a small sphere of it in water absorbs with its most prominent peak at 2.92 eV, where its cross-section for each volume is 22 μm² per μm³ and ε is −1.6 + 14i. By 5 eV that cross-section has risen further, to 69. The sphere's plasmon needs ε₁ near −3.5 and a small ε₂.", "The remaining notes are on the crystal's structure and ground state.", "Learned potentials relaxed some other structures of this formula and put them higher, and DFT didn't calculate them, so one may still be lower."]}, "run_times": {"this_property": ["r²SCAN single point with independent-particle optics (3 atoms, 1,024 k-points, 24 empty bands): 80 s on 4 vCPUs (AMD EPYC)."]}}